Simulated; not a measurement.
{"formula": "CsMg2In2Cl7", "space_group": "R32", "property": "orbital make-up of the electronic states", "method": {"name": "r²SCAN+rVV10, with Löwdin's projections of the states", "program": "our DFT code", "known_error": "In our tests on 61 crystals, our DFT code and VASP agreed within 0.05 eV on a centre and 1 point on a share nine times in ten, but another choice of orbitals often changes a share by 10 to 60% of itself, and typically moves a centre by 0.1 eV, or by 0.3 for an early metal's d and 0.7 for a metal's p."}, "notes": ["Our DFT code projects the states on free atoms' orbitals, made orthogonal by Löwdin's method, and our own script averages over energy, so counts and shares are approximate.", "A shell's centre is the mean energy of the middle 80% of its filled states, over all its element's atoms, and its marks are the means around their 10% and 90% points. Its count includes its share of the bonds, so a formally empty shell has one too.", "Energies are from the valence-band top, and states are counted down to −17 eV. A shell may have gaps between its marks, so its centre is a mean and needn't be a level. Weight in a distant band can pull a mark far out, and the centre too.", "The shares of the highest filled and the lowest empty state are means over any states that are degenerate with them. Those within 0.3 eV can differ, since a flatter band nearby can outweigh that state.", "The rest of the states lies in shells that aren't named, such as most elements' outer s, or in no orbital, as between the atoms. Most metals' empty p shells aren't projected on, so their neighbours' counts and shares take in part of that weight.", "The empty d shell of Cs isn't projected on, so the other atoms' shares take in part of that weight.", "These states are calculated without spin–orbit coupling, which would split Cs 5p and In 5p.", "The remaining notes are on the crystal's structure and ground state.", "The gap of a halide in r²SCAN+rVV10 is typically 25 to 35% too narrow, by our tests."], "structure": {"cell": {"a": 6.976, "c": 30.487}, "sites": [["Cs", "3a", 0, 0, 0], ["Mg", "6c", 0, 0, 0.4226], ["In", "6c", 0, 0, 0.2023], ["Cl", "3b", 0, 0, 0.5], ["Cl", "18f", 0.0135, 0.3989, 0.9315]], "relaxed_in": "r²SCAN+rVV10", "starting_structure": "a calculated one from the Alexandria database"}, "values": {"filled_shells": {"Cs 5p": {"electrons_per_atom": 6.0, "centre_eV": -6.98, "lower_mark_eV": -7.0, "upper_mark_eV": -6.8}, "In 5s": {"electrons_per_atom": 1.9, "centre_eV": -1.92, "lower_mark_eV": -4.5, "upper_mark_eV": -0.2}, "In 5p": {"electrons_per_atom": 0.9, "centre_eV": null, "lower_mark_eV": null, "upper_mark_eV": -0.3}, "Cl 3p": {"electrons_per_atom": 5.7, "centre_eV": -2.49, "lower_mark_eV": -4.0, "upper_mark_eV": -1.7}}, "shares_within_0.3_eV_of_the_valence_band_top_percent": {"In 5s": 57, "Cl 3p": 31, "In 5p": 10, "the rest": 2}, "shares_within_0.3_eV_of_the_conduction_band_bottom_percent": {"In 5p": 81, "Cl 3p": 9, "In 5s": 1, "the rest": 9}, "shares_of_the_highest_filled_state_percent": {"In 5s": 61, "Cl 3p": 30, "In 5p": 7, "the rest": 2}, "shares_of_the_lowest_empty_state_percent": {"In 5p": 82, "Cl 3p": 8, "the rest": 10}}, "ground_state": {"method": "r²SCAN+rVV10", "program": "our DFT code", "energy_above_hull_meV_per_atom": 120, "magnetic_order": "none"}, "notes_on_the_results": {"notes": ["Part of In 5p lies far down, among the s bands, which pull its lower mark down to −14.7 eV, and can pull its centre too, which comes out at −3.95 eV, so neither is given as a value.", "The highest energy at which Cs 5p holds most of the states is −6.96 eV, and the next band begins 2.25 eV above that."]}, "run_times": {"this_property": ["Our DFT code, r²SCAN+rVV10 single point with density of states (12 atoms, 5×5×5 k-mesh, 10×10×10 k-mesh for the density of states): 31 s on 16 vCPUs (AMD EPYC)."]}}